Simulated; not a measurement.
{"property": "adsorption energy", "adsorbate": "SiH4", "adsorbate_name": "silane", "adsorbate_formula": "H4Si", "surface": "bare WC(0001), ending in W", "series": ["Adsorption of the hydrides of Si, P, S and Cl on bare WC(0001), ending in W, changing the element", "Adsorption of the chlorosilanes on bare WC(0001), ending in W, changing the number of Cl", "Adsorption of SiH4 on the bare close-packed faces of TiN, TaN and WC, changing the compound"], "definition": "The energy of the slab with one adsorbate, less those of the relaxed clean slab and the free adsorbate, so that a negative one means binding. It has no zero-point, thermal or spin–orbit term.", "method": "Plane-wave PAW DFT, with a dipole correction and Gaussian smearing of 0.2 eV, extrapolated to none. r²SCAN+rVV10 relaxed the slabs at a cutoff of 570 eV with a shifted 2×2 mesh, and their energies are single points with a Γ-centred 3×3 mesh. rev-vdW-DF2, vdW-DF2 and RPBE each relaxed the lowest structure and its references again, with no search of its own (so a looser form may be lower in it) and with the slab scaled to its own lattice, at 510 eV (570 for vdW-DF2). The free adsorbate is in a box, at Γ with 0.01 eV of smearing. The DFT code's cutoffs are the middle of a smooth edge, and its single points have its search for lower electronic states. The slab's runs have no spin.", "slab": "The slab was cut from the bulk crystal, with 7 atomic layers, and W outermost on both sides. The lowest 3 are held at the bulk's places. Its cell has 48 W and 36 C, and one adsorbate on one side, which is 1.14 per nm².", "search": "The learned potential PET-MAD with D3 and another learned potential proposed poses from 208 starts and 48 further moves. DFT took a few steps in 8 trials, and went on to relax 5. The search was for the whole molecule, and didn't look for its reactions, whose products may lie much lower. Starts were put in contact, so a barrier may lie between the gas and a structure here.", "known_errors": "Against 5 measured energies of small molecules on RuO₂, IrO₂ and TiN, r²SCAN+rVV10 failed our check. It missed them by 0.47 eV on average (41% of their mean), mostly binding too strongly. The other methods' errors in the energies were 31% in rev-vdW-DF2, 17% in vdW-DF2 and 36% in RPBE. None of those adsorbates had Si. Against the RPA on its own structures, on Cu, Ru, Mo and TiN, r²SCAN+rVV10 bound molecules more strongly by 0.42 eV on average (44%, in 38 cases), and atoms and radicals by 0.45 eV (12%, in 17). rev-vdW-DF2 did so by 21% and 13%. In 70 random cases, two searches that were at least as thorough as this one differed by over 0.05 eV in five (by up to 1.2 eV, or about 50%), and in a sixth only one of them found a minimum with the molecule whole. So a lower structure is missed in a few per cent or more. In 25 cases, 1.3 to 2 times the area moved the energy by 0.02 eV on average (1%), and 0.19 at most. On ten metallic faces two more held layers moved CO's and O's energies by 0.06 eV on average (2%), and by 0.13 at most.", "adsorption_energy_eV": {"r²SCAN+rVV10": -3.02, "rev-vdW-DF2": -2.73, "vdW-DF2": -1.55, "RPBE": -2.11}, "agreement": "The 4 functionals agree on the sign. They span 1.47 eV, or 49% of r²SCAN+rVV10's value.", "lower_product_from_another_start": {"about": "So in r²SCAN+rVV10 the whole adsorbate is at best metastable. The barrier to this wasn't calculated and may be high, and other products may lie lower.", "binding": "It is split into SiH3 (bonded to the surface's W) and H (bonded to the surface's W). Within the adsorbate 1 Si–H bond opened.", "energy_from_the_same_zero_eV": {"r²SCAN+rVV10": -3.71, "rev-vdW-DF2": -3.35, "vdW-DF2": -2.16, "RPBE": -2.7}}, "log10_of_the_desorption_rate_per_s": {"about": "Only an estimate, which takes the binding energy for the barrier. Its prefactor of 1e15 per second is assumed, and could be off by two or three powers of ten. Each 0.1 eV of error in the energy is about another, and r²SCAN+rVV10 mostly binds too strongly, so the true rate is probably higher, and may lie outside the range. A reaction may come first.", "150 °C": {"r²SCAN+rVV10": -21, "range_over_the_functionals": [-21, -3]}, "300 °C": {"r²SCAN+rVV10": -12, "range_over_the_functionals": [-12, 1]}}, "in_r²SCAN+rVV10": {"geometry": {"about": "A bond here is a distance within 0.4 Å of the sum of two covalent radii, or 0.3 Å with H.", "binding": "Its Si is bonded to 3 W of the surface; 3 of its H are each bonded to 1 W of the surface.", "bonds_to_the_surface": {"adsorbate Si (which had bonds to 4 H) to surface W (which had 3 C among its neighbours)": {"ang": [2.54, 2.54, 2.54], "bond_index_ICOBI": [0.41, 0.41, 0.4]}, "adsorbate H (which had bonds to 1 Si) to surface W (which had 3 C among its neighbours)": {"ang": [1.84, 1.84, 1.84], "bond_index_ICOBI": [0.34, 0.34, 0.33]}}, "height_of_its_lowest_Si_over_the_outermost_W_ang": 1.93, "its_most_changed_bonds_free_and_adsorbed_ang": {"Si–H": [[1.481, 1.724], [1.481, 1.724], [1.481, 1.717], [1.481, 1.479]]}, "largest_move_in_the_slab_but_for_H_ang": {"W": 0.05}, "shortest_distance_to_its_periodic_images_ang": 7.63}, "parts_of_the_energy_eV": {"straining_the_slab": 0.11, "straining_the_adsorbate": 1.89, "joining_the_two_in_those_shapes": -5.02}, "rVV10's_term_within_the_whole_eV": -0.3, "bader_charges_e": {"net_on_the_adsorbate's_atoms": -0.76, "at_its_closest_bonds_before_and_after": {"adsorbate Si (which had bonds to 4 H)": [2.77, 1.67], "adsorbate H (which had bonds to 1 Si)": [-0.69, -0.59], "surface W (which had 3 C among its neighbours)": [0.72, 0.89]}}, "dipole_of_the_free_adsorbate_debye": 0.0, "work_function_clean_and_covered_eV": [5.17, 4.74], "d_band_centre_of_the_clean_site_from_the_fermi_level_eV": {"W": 0.42}, "vibrations": {"about": "Harmonic and unscaled. The slab is fixed. Modes against the surface are rough, and those under 100 cm⁻¹ aren't listed.", "free_per_cm": [2243, 2243, 2242, 2233, 977, 977, 908, 907, 907], "adsorbed_per_cm": [2228, 1617, 1614, 1601, 1111, 1091, 1067, 658, 656, 535, 388, 381, 381, 184, 178], "change_of_zero_point_energy_on_adsorption_eV": 0.0}, "structure": {"about": "In Å, from the slab's nearest atom, with z along the outward normal.", "cell_ang": [[10.071, 0.0, 0.0], [-5.035, 8.721, 0.0], [0.0, 0.0, 25.0]], "adsorbate": ["Si -1.70 0.00 1.89", "H 0.02 -0.01 1.84", "H -2.56 -1.48 1.84", "H -2.57 1.49 1.84", "H -1.70 0.00 3.37"], "nearest_atoms_of_the_slab": ["W 0.00 0.00 0.00", "W -2.55 1.47 0.00", "W -2.56 -1.48 0.00", "W -5.07 2.91 -0.05", "W 2.50 -1.46 -0.05", "W 2.50 1.46 -0.05", "W -2.54 4.37 -0.05", "W -5.06 -2.91 -0.05", "W -2.54 -4.37 -0.05", "W -5.10 0.00 -0.04", "W -0.01 -2.94 -0.04", "W 0.00 2.94 -0.04", "C -3.38 2.91 -1.41", "C 1.66 0.00 -1.41", "C -3.38 0.00 -1.38", "C -0.86 -1.45 -1.38", "C -3.38 -2.91 -1.41", "C -0.86 1.45 -1.38"]}}, "as_the_other_functionals_relaxed_it": {"rev-vdW-DF2": {"lattice_longer_by_percent": 0.3, "bond_from_its_Si_to_W_ang": 2.56}, "vdW-DF2": {"lattice_longer_by_percent": 2.4, "bond_from_its_Si_to_W_ang": 2.6}, "RPBE": {"lattice_longer_by_percent": 0.9, "bond_from_its_Si_to_W_ang": 2.57}}, "orbital_levels_from_the_vacuum_eV": {"about": "An empty level within 1.2 eV of the vacuum is left out.", "r²SCAN+rVV10": {"free_adsorbate": {"highest_filled": -8.83}}}, "runs_below": "They are those on the slab with its adsorbate, and any that ran out of memory. The references' had like inputs, and are left out with their warnings. The first steps were stopped after six on purpose, which the DFT code can call a failure.", "run_times": ["relaxations with a learned potential, and not DFT (89 atoms): 29 s on one shared H100.", "search for poses with the learned potential PET-MAD-S 1.6.0 and D3 (89 atoms): 710 s on 16 vCPUs (Intel Xeon).", "r²SCAN+rVV10 first steps from several poses in the DFT code, 3 runs (89 atoms): 281 to 365 s each on 8 vCPUs (AMD EPYC).", "r²SCAN+rVV10 relaxation (89 atoms): 100 s on 8 vCPUs (AMD EPYC).", "r²SCAN+rVV10 forces at displaced structures, for vibrations, in the DFT code (89 atoms): 1,054 s on 8 vCPUs (AMD EPYC).", "r²SCAN+rVV10 single point, 3 runs (89 atoms): 211 to 718 s each on 8 vCPUs (AMD EPYC, Intel Xeon).", "rev-vdW-DF2 relaxation, 2 runs (89 atoms): 57 to 70 s each on 8 vCPUs (AMD EPYC, Intel Xeon).", "rev-vdW-DF2 single point, 2 runs (89 atoms): 53 to 84 s each on 8 vCPUs (AMD EPYC, Intel Xeon).", "vdW-DF2 relaxation, 2 runs (89 atoms): 72 to 114 s each on 8 vCPUs (AMD EPYC).", "vdW-DF2 single point, 2 runs (89 atoms): 69 to 148 s each on 8 vCPUs (AMD EPYC, Intel Xeon).", "RPBE relaxation, 2 runs (89 atoms): 35 to 49 s each on 8 vCPUs (AMD EPYC).", "RPBE single point, 2 runs (89 atoms): 49 to 116 s each on 8 vCPUs (AMD EPYC, Intel Xeon)."]}